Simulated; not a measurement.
{"formula": "Ta2Co", "space_group": "I4/mcm", "property": "core-level shift in X-ray photoemission", "of": {"line": "Co 2p", "reference": "CoTe₂, in space group 164"}, "method": {"name": "r²SCAN without spin–orbit coupling, with a core electron lifted to the Fermi level on one atom in a supercell of 24 atoms, and the valence electrons relaxed (ΔSCF). Our own script subtracts the reference crystal's result", "program": "VASP 6.6.1", "known_error": "In our tests on 43 lines of metals it missed the measured shifts by 0.3 eV on average, and Pd's and Pt's in intermetallics were about 0.6 too high."}, "notes": ["A positive shift is a higher binding energy than the reference's. The initial-state part is from the level's depth in the ground state, and the screening part is positive where the hole is screened less well than in the reference. Satellites, vibrations and surfaces are left out.", "The level's depth is from the crystal's own cell, and the screening part from two runs of the supercell with the same settings, with the hole and without. There the hole's atom is a species of its own, and the others may have softer PAW files.", "The reference was calculated at its structure as relaxed in r²SCAN+rVV10."], "values": {"binding_energy_from_the_fermi_level_eV": 778.48, "binding_energy_shift_eV": 0.42, "initial_state_part_eV": 0.54, "screening_part_eV": -0.12, "counted_from": "the Fermi level", "reference_counted_from": "the Fermi level"}, "structure": {"cell": {"a": 6.079, "c": 4.966}, "sites": [["Ta", "8h", 0.1614, 0.6614, 0], ["Co", "4a", 0, 0, 0.25]], "relaxed_in": "r²SCAN", "starting_structure": "a measured one from the Crystallography Open Database"}, "ground_state": {"method": "r²SCAN", "program": "our DFT code", "energy_above_hull_meV_per_atom": 0, "magnetic_order": "none"}, "run_times": {"this_property": ["VASP, r²SCAN ground state with its core levels, 2 runs: 57 s (6 atoms, 10×10×10 k-mesh) and 1.9 min (3 atoms, 3,600 k-points) on 16 vCPUs (AMD EPYC).", "VASP, r²SCAN ΔSCF core-level binding energy from a ground state and a core-hole run, 2 runs: 5.6 min (24 atoms, 4×4×4 k-mesh) and 18 min (54 atoms, 25 k-points) on 16 vCPUs.", "Together these used 7.1 vCPU-hours.", "Its runs, timed or not, include those on its reference."]}}